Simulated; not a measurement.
{"formula": "Ba2GaSbAs", "space_group": "P2_1/m", "property": "Mössbauer parameters", "of": {"nucleus": "121Sb"}, "method": {"name": "r²SCAN+rVV10", "program": "dft", "known_error": "In our tests its isomer shifts missed 16 measured ones by 0.5 mm/s on average, and its quadrupole couplings missed 83 measured ones of various elements, three of them Sb's, by 10% in the median."}, "notes": ["The parameters are for atoms at rest. Velocities are for the γ ray of 37.13 keV. The coupling is eQVzz, for the ground level's tabulated quadrupole moment Q of −543 mb (Stone, IAEA, INDC(NDS)-0833, 2021).", "The isomer shift is against InSb, from the density at the nucleus by a straight line that is fitted to the measured shifts of 16 sites. In our tests that line put InSb itself at +0.47 mm/s, and not at zero. How well it ranks similar crystals hasn't been tested.", "Spin–orbit coupling is left out, which can move the gradients at and beside Sb. In our tests it moved some heavy elements' by next to nothing, and Bi's in Bi₂Se₃ by over half.", "Where the asymmetry is near 1, the signs and Vzz's axis say little."], "values": {"sites": {"Sb": {"isomer_shift_mm_per_s": 0.17, "quadrupole_coupling_mm_per_s": 8.53, "Vzz_1e21_V_per_m2": -19.5, "asymmetry": 0.95, "Vzz_axis": "at 80° to its shortest bond (to Ga)"}}}, "structure": {"cell": {"a": 7.658, "b": 4.573, "c": 10.308, "beta": 107.31}, "sites": [["Ba", "2e", 0.2092, 0.25, 0.4003], ["Ba", "2e", 0.2511, 0.25, 0.9767], ["Ga", "2e", 0.5164, 0.25, 0.7176], ["Sb", "2e", 0.6826, 0.25, 0.2948], ["As", "2e", 0.8342, 0.25, 0.8317]], "relaxed_in": "r²SCAN+rVV10", "starting_structure": "a calculated one from the Alexandria database"}, "ground_state": {"method": "r²SCAN+rVV10", "program": "dft", "energy_above_hull_meV_per_atom": 87, "magnetic_order": "none"}, "notes_on_the_results": {"notes": ["By Löwdin's projections, Sb's valence shell holds 1.54 s and 3.61 p electrons, of which the p orbital along the axis of Vzz holds 1.37 electrons, and the two across it 1.12 each on average. These counts move charge from anions to cations, so they compare only between sites with like neighbours, and to about 0.03 electron. In our tests such counts followed large changes of a gradient, but not always those of about 10%. In a few test crystals an s electron was worth about −19 mm/s of shift, and a p electron +1."]}, "run_times": {"this_property": ["r²SCAN+rVV10 single point with electric field gradients, 2 runs (10 atoms): 29 s (560 k-points) and 34 s (1,134 k-points) on 16 vCPUs (AMD EPYC).", "r²SCAN+rVV10 single point (10 atoms, 270 k-points): 29 s on 16 vCPUs (AMD EPYC).", "Together these used 25 vCPU-minutes."]}}